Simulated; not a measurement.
{"formula": "Sc5Cu", "space_group": "C2/m", "property": "a calculation that gave no result", "of": {"calculation": "magnetocrystalline anisotropy", "settings": {"functional": "r2SCAN", "self-consistent": false}}, "method": {"name": "magnetocrystalline anisotropy, for the crystal as relaxed in r²SCAN", "program": "dft"}, "notes": ["The remaining notes are on the crystal's structure and ground state.", "r²SCAN can give a metal moments that are too large, or that the real one lacks, and can choose the wrong order."], "structure": {"cell": {"a": 11.122, "b": 3.338, "c": 7.865, "beta": 113.08}, "sites": [["Sc", "2a", 0, 0, 0], ["Sc", "4i", 0.3288, 0, 0.2049], ["Sc", "4i", 0.3625, 0, 0.6331], ["Cu", "2c", 0, 0, 0.5]], "relaxed_in": "r²SCAN", "starting_structure": "a calculated one from the Alexandria database"}, "ground_state": {"method": "r²SCAN", "program": "dft", "energy_above_hull_meV_per_atom": 75, "magnetic_order": "ferromagnetic"}, "notes_on_the_results": {"notes": ["The anisotropy is not settled, since the spins' response to spin–orbit coupling could not be solved."]}, "run_times": {"this_calculation": ["r²SCAN single point with force-theorem magnetic anisotropy, stopped by an error (6 atoms, 288 k-points, spin-polarised): 28 s on 16 vCPUs (AMD EPYC)."]}}